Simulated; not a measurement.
{"conductor": "RhAl (CsCl type)", "grain_boundary": "asymmetric 52.2° boundary (3 -4 0)/(2 -11 10) (Σ75)", "series": ["Asymmetric high-angle grain boundaries in RhAl (CsCl type)", "The asymmetric 52.2° boundary (3 -4 0)/(2 -11 10) (Σ75) in cubic conductors"], "method_of_the_energies": "Plane-wave PAW DFT in our DFT code, at 0 K, without vibrations or spin–orbit coupling. The periodic cell has 318 atoms, and two boundaries about 16 Å apart, which an inversion makes alike. r²SCAN relaxed its atoms (to 0.015 eV/Å, on a coarser mesh, and without the program's test for saddles) and its third vector. The energies are single points on a mesh of 16 k-points in the whole zone, in a single layer along the normal, with a Gaussian smearing of 0.15 eV extrapolated to none, and with the search for lower electronic states on. Those in PBEsol and RPBE are on r²SCAN's structures, scaled evenly to each method's own bulk volume. The plane waves fade out smoothly around 450 eV in r²SCAN, 450 eV in PBEsol and 450 eV in RPBE. The boundary's energy is the excess over the perfect crystal, on the same k-points in the plane, so that much of their error cancels.", "method_of_the_resistance": "Landauer transmission at zero bias between two semi-infinite perfect crystals, from plane-wave PAW DFT in our DFT code, in r²SCAN, PBEsol and LAK (the meta-GGA of Lebeda, Aschebrock and Kümmel), all on one structure. The junction's potential comes from a slab of 462 atoms, with about 15 Å or more of each crystal, k-points that span 38 Å or more, a Gaussian smearing of 0.1 eV and no search for lower electronic states. Each crystal's potential comes from a bulk run of its own. The plane waves fade out smoothly around 450 eV in r²SCAN, 360 eV in PBEsol and 570 eV in LAK. The conductance per area, G, is averaged over the electrons' energies at 300 K, with the atoms at rest, and is summed over 50 inequivalent k-points in r²SCAN, on a fixed mesh of 12×8. With G₁ and G₂ the perfect crystals' ballistic conductances, the specific resistance is 1/G − (1/G₁ + 1/G₂)/2, a formula that takes the arriving electrons' directions to be randomised. 1 fΩ m² is 10⁻¹⁵ Ω m². The junction is one boundary of the periodic cell, cut midway to the next on each side, and not relaxed again. The program's second, refined self-consistent run was left out.", "structure_found_by": "Learned potentials only proposed the structures. 4 independent searches, and one more from their best, made 16,458 trials on the learned NEP89 and PET-MAD-XS, many with annealing, that varied the grains' slide and the boundary's number of atoms, and exchanged unlike atoms, at the crystal's own composition. The learned PET-MAD ranked the best, and another learned potential annealed the lowest again. r²SCAN relaxed 18 candidates, and this is the lowest that ended soundly, as the relaxation's mesh ranked them. No larger repeat was tried, and the search kept the boundary to a layer about 10 Å thick.", "tests": "These tests began from our usual meshes, which have a single layer of k-points along the normal. We tested one randomly drawn high-angle boundary in each of nine conductors, in r²SCAN. Grains about 1.7 times as thick changed the energy by at most 3%. Outside MoSi2, they changed the resistance by 4% in Cu and by under 2% in the rest. In six, 18 Å of each crystal in place of 11, and a finer sum over k-points, each changed the resistance by under 1%. MoSi2's changed by 7% with a longer slab and by 2% with a finer sum. Searches twice as long, from other seeds, changed the energy by at most 1.9% for eight boundaries in elemental metals and eight in compounds, but two of their resistances by 5 and 9%. For one boundary each in CoAl, RhAl, IrAl, NiSi and NiSi2, 22 Å of each crystal in place of 15 changed the resistance by at most 0.4%, though a crystal's potential had strayed by up to 0.5 eV. On 15 ordered grain boundaries in 11 conductors, 25 Å of each crystal in the slab changed the resistance by at most 0.5%. As a second code, SIESTA with TBtrans repeated 21 of our smaller general boundaries and faults in PBEsol, on the same structures and by the same formula. Of those, 9 had guests, and all were drawn at random. Our DFT code's whole resistance differed from SIESTA's by a median 0.9%, and by at most 19%.", "lab_check": "We found no usable measurement of the resistance of a boundary or fault in such a compound. On elemental metals' clean boundaries this method missed its lab check, as in earlier studies, since real polycrystals resisted up to several times as much. These energies haven't been compared with measurements.", "geometry": {"chosen": "At random, from the boundaries with unlike planes on the two sides that fit a small periodic cell, are turned by over 15° and lie over 10° from a symmetric one, leaving out those near Σ3 to Σ11. It stands for a general boundary, but isn't a draw from a real film's.", "lower grain": {"plane": "(3 -4 0)", "along_x": "[0 0 -1]"}, "upper grain": {"plane": "(2 -11 10)", "along_x": "[-1 -2 -2]"}, "disorientation_deg": 52.2, "that_smallest_equivalent_rotation's_axis_from_the_boundary's_normal_deg": 90, "sigma": 75, "largest_strain_of_either_grain_in_the_plane_percent": 0.0, "r²SCAN_lattice_constants_A": [2.979, 2.979, 2.979]}, "energy_J_m2": {"r²SCAN": 1.72, "PBEsol": 1.66, "RPBE": 1.45}, "resistance": {"r²SCAN": {"specific_resistance_fOhm_m2": 5.48, "conductance_per_fOhm_m2": 0.1271, "perfect_crystal's_ballistic_conductance_per_fOhm_m2": {"lower grain": 0.419, "upper grain": 0.417}, "percent_of_channels_reflected": {"lower grain": 69.6, "upper grain": 69.5}, "percent_that_must_reflect_for_want_of_a_channel_at_the_same_wavevector_of_this_cell": {"lower grain": 7.0, "upper grain": 7.0}, "change_in_the_resistance_on_every_other_k_point_percent": -4.7}, "PBEsol": {"specific_resistance_fOhm_m2": 5.24, "conductance_per_fOhm_m2": 0.132, "perfect_crystal's_ballistic_conductance_per_fOhm_m2": {"lower grain": 0.429, "upper grain": 0.427}, "percent_of_channels_reflected": {"lower grain": 69.2, "upper grain": 69.1}, "percent_that_must_reflect_for_want_of_a_channel_at_the_same_wavevector_of_this_cell": {"lower grain": 7.0, "upper grain": 6.0}, "change_in_the_resistance_on_every_other_k_point_percent": -3.6}, "LAK": {"specific_resistance_fOhm_m2": 5.91, "conductance_per_fOhm_m2": 0.1194, "perfect_crystal's_ballistic_conductance_per_fOhm_m2": {"lower grain": 0.407, "upper grain": 0.403}, "percent_of_channels_reflected": {"lower grain": 70.6, "upper grain": 70.4}, "percent_that_must_reflect_for_want_of_a_channel_at_the_same_wavevector_of_this_cell": {"lower grain": 8.0, "upper grain": 7.0}, "change_in_the_resistance_on_every_other_k_point_percent": -5.3}}, "its_range_across_methods_as_percent_of_their_mean": 12.0, "resistivity_that_one_such_boundary_across_a_line_every_10_nm_would_add_uOhm_cm": {"r²SCAN": 54.8, "PBEsol": 52.4, "LAK": 59.1}, "resistance_over_that_of_a_wall_that_scatters_every_electron_at_random": {"r²SCAN": 2.3, "PBEsol": 2.2, "LAK": 2.4}, "copper_by_the_same_methods": {"of": "the same boundary", "specific_resistance_fOhm_m2": {"r²SCAN": 0.196, "PBEsol": 0.195, "LAK": 0.202}, "this_one's_over_that": {"r²SCAN": 28, "PBEsol": 27, "LAK": 29}}, "another_form_of_this_boundary": {"about": "In r²SCAN, the next form, as the relaxation's mesh ranked them.", "energy_J_m2": 1.73, "specific_resistance_fOhm_m2": 5.24}, "the_boundary": {"about": "In r²SCAN, against the perfect crystal with as many atoms. An atom is disturbed if its dozen or so nearest neighbours lie, as a root mean square, over 0.26 Å from their places on either side, where one of the wrong element counts as missing.", "repeat's_area_A2": 133.1, "excess_volume_A3_per_A2": 0.48, "disturbed_atoms_per_nm2": 36.1, "thickness_of_their_layer_A": 5.2, "change_in_pairs_within_2.78_A_per_nm2": {"Al–Al": 6.0, "Al–Rh": -31.6, "Rh–Rh": 3.8}, "shortest_distances_A": {"Al–Al": {"here": 2.55, "in_the_bulk": 2.98}, "Al–Rh": {"here": 2.31, "in_the_bulk": 2.58}, "Rh–Rh": {"here": 2.64, "in_the_bulk": 2.98}}, "roomiest_hole's_distance_to_its_atoms_A": {"here": 2.23, "in_the_bulk": 1.67}}, "structure": {"repeat_in_the_plane_A": [[8.9356, 0.0, 0.0], [-2.9785, 14.8927, 0.0]], "lower_crystal": {"fills_the_heights_below_A": -0.149, "vectors_A": [[-2.9785, 0.0, 0.0], [0.0, -14.8927, 0.0], [0.0, -4.17, 0.5957]], "atoms_A": [["Rh", 5.957, 0.0, 0.0], ["Al", 4.468, 2.085, -0.298]]}, "atoms_between_A": [["Rh", 2.981, -0.001, -0.003], ["Rh", 0.0, 0.0, 0.0], ["Rh", 5.955, 0.001, 0.003], ["Al", 1.478, 12.815, 0.319], ["Al", -1.498, 12.815, 0.319], ["Al", 4.457, 12.815, 0.321], ["Rh", -0.014, 10.723, 0.595], ["Rh", 5.947, 10.72, 0.596], ["Rh", 2.965, 10.723, 0.6], ["Al", 4.459, 8.63, 0.89], ["Al", -1.492, 8.631, 0.895], ["Al", 1.484, 8.632, 0.896], ["Rh", 0.004, 6.556, 1.179], ["Rh", 2.984, 6.555, 1.183], ["Rh", 5.963, 6.548, 1.188], ["Al", 1.502, 4.47, 1.483], ["Al", 7.459, 4.467, 1.488], ["Al", 4.48, 4.471, 1.49], ["Rh", 0.007, 2.368, 1.753], ["Rh", 2.995, 2.372, 1.758], ["Rh", 5.966, 2.372, 1.77], ["Al", 1.491, 0.284, 2.101], ["Al", 7.437, 0.284, 2.102], ["Al", 4.46, 0.287, 2.112], ["Rh", 5.944, 13.099, 2.385], ["Rh", 2.959, 13.109, 2.389], ["Rh", -0.017, 13.107, 2.39], ["Al", 1.457, 11.016, 2.675], ["Al", 4.455, 11.013, 2.676], ["Al", -1.508, 11.018, 2.686], ["Rh", 5.947, 8.916, 2.955], ["Rh", 2.972, 8.921, 2.967], ["Rh", -0.009, 8.923, 2.973], ["Al", 1.488, 6.832, 3.307], ["Al", 7.469, 6.832, 3.308], ["Al", 4.479, 6.841, 3.31], ["Rh", 0.014, 4.756, 3.522], ["Rh", 3.001, 4.78, 3.527], ["Rh", 5.982, 4.759, 3.555], ["Al", 1.514, 2.663, 3.796], ["Al", 7.453, 2.661, 3.841], ["Al", 4.51, 2.668, 3.844], ["Rh", -0.008, 0.57, 4.141], ["Rh", 2.971, 0.577, 4.185], ["Rh", 5.94, 0.58, 4.19], ["Al", 4.429, 13.406, 4.512], ["Al", 1.43, 13.415, 4.557], ["Al", -1.504, 13.407, 4.568], ["Rh", 2.931, 11.312, 4.694], ["Rh", 5.923, 11.302, 4.726], ["Rh", -0.043, 11.32, 4.737], ["Al", -1.549, 9.2, 5.043], ["Al", 1.507, 9.192, 5.064], ["Al", 4.461, 9.201, 5.086], ["Rh", 2.99, 7.13, 5.358], ["Rh", 0.027, 7.085, 5.36], ["Rh", 5.988, 7.11, 5.364], ["Al", 4.526, 5.054, 5.677], ["Al", 7.512, 5.046, 5.717], ["Al", 1.518, 5.031, 5.739], ["Rh", 3.034, 2.968, 5.768], ["Rh", 0.059, 2.949, 5.779], ["Rh", 6.019, 2.914, 5.939], ["Al", 7.447, 0.857, 6.342], ["Al", 1.435, 0.833, 6.354], ["Al", 4.445, 0.859, 6.456], ["Rh", 5.857, 13.693, 6.542], ["Rh", 2.918, 13.707, 6.601], ["Rh", -0.041, 13.701, 6.716], ["Al", 4.336, 11.614, 6.731], ["Al", 1.426, 11.566, 6.795], ["Al", -1.576, 11.642, 6.904], ["Rh", -0.045, 9.385, 6.961], ["Rh", 5.927, 9.489, 7.119], ["Rh", 2.944, 9.474, 7.12], ["Al", 4.523, 7.375, 7.47], ["Rh", 3.059, 5.333, 7.69], ["Al", 1.542, 7.393, 7.732], ["Rh", 6.07, 5.3, 7.777], ["Al", 4.416, 3.269, 7.8], ["Rh", 0.081, 5.34, 7.823], ["Al", -1.478, 7.47, 7.863], ["Al", 7.801, 3.124, 7.885], ["Rh", 1.641, 2.615, 7.986], ["Al", 4.205, 14.087, 8.886], ["Rh", 2.74, 11.942, 8.929], ["Al", 1.222, 9.854, 8.953], ["Al", 5.191, 11.061, 9.066], ["Al", 0.163, 12.643, 9.08], ["Rh", -1.305, 10.535, 9.094], ["Rh", -2.284, 13.364, 9.208], ["Rh", 1.639, 14.742, 9.24], ["Al", 2.14, 0.566, 9.248], ["Rh", 8.519, 1.31, 9.572], ["Al", 6.042, 1.925, 9.728], ["Rh", 3.595, 2.658, 9.948], ["Al", 4.986, 4.801, 10.025], ["Al", 1.02, 3.505, 10.03], ["Rh", 7.499, 4.109, 10.076], ["Al", 0.096, 6.209, 10.187], ["Rh", 2.55, 5.495, 10.332], ["Rh", 6.549, 6.805, 10.374], ["Al", 4.104, 7.54, 10.519], ["Rh", 1.654, 8.19, 10.718], ["Al", -0.848, 8.808, 10.727], ["Al", 3.174, 10.266, 10.871], ["Rh", 5.613, 9.563, 10.944], ["Rh", 0.699, 10.998, 11.072], ["Al", -1.826, 11.723, 11.136], ["Al", 2.158, 13.09, 11.164], ["Rh", 4.63, 12.382, 11.184], ["Rh", -0.332, 13.782, 11.38], ["Al", -2.832, 14.481, 11.387], ["Rh", 6.591, 0.237, 11.539], ["Al", 4.116, 0.927, 11.605], ["Rh", 1.603, 1.655, 11.802], ["Al", 8.06, 2.354, 11.839], ["Rh", 5.587, 3.063, 12.023], ["Al", 3.084, 3.776, 12.104], ["Rh", 0.585, 4.465, 12.275], ["Al", 7.049, 5.169, 12.292], ["Rh", 4.593, 5.831, 12.448], ["Al", 2.116, 6.516, 12.551], ["Rh", -0.369, 7.204, 12.64], ["Al", 6.108, 7.876, 12.696], ["Rh", 3.63, 8.607, 12.856], ["Al", 1.154, 9.296, 12.91], ["Rh", -1.305, 10.001, 13.034], ["Al", 5.124, 10.7, 13.08], ["Rh", 2.645, 11.398, 13.191], ["Al", 0.159, 12.103, 13.276], ["Rh", -2.332, 12.789, 13.382], ["Al", 4.119, 13.472, 13.434], ["Rh", 1.641, 14.172, 13.549], ["Al", 2.127, -0.018, 13.638], ["Rh", 8.565, 0.659, 13.754], ["Al", 6.099, 1.358, 13.824], ["Rh", 3.616, 2.054, 13.968], ["Al", 1.123, 2.743, 14.058], ["Rh", 7.575, 3.445, 14.193], ["Al", 5.1, 4.138, 14.284], ["Rh", 2.617, 4.829, 14.421], ["Al", 0.129, 5.531, 14.521], ["Rh", 6.59, 6.221, 14.619], ["Al", 4.112, 6.919, 14.701], ["Rh", 1.63, 7.614, 14.814], ["Al", -0.848, 8.308, 14.891], ["Rh", 5.615, 9.004, 14.995], ["Al", 3.128, 9.705, 15.078], ["Rh", 0.65, 10.399, 15.189], ["Al", -1.837, 11.093, 15.268], ["Rh", 4.617, 11.788, 15.362], ["Al", 2.136, 12.482, 15.444], ["Rh", -0.348, 13.182, 15.549], ["Al", 6.101, 13.875, 15.642], ["Rh", 3.618, 14.564, 15.734], ["Al", 4.119, 0.371, 15.828], ["Rh", 1.633, 1.065, 15.94], ["Al", 8.086, 1.762, 16.04], ["Rh", 5.607, 2.453, 16.151], ["Al", 3.123, 3.147, 16.264]], "upper_crystal": {"fills_the_heights_above_A": 16.313, "vectors_A": [[-8.9356, 0.0, 0.0], [2.9785, -14.8927, 0.0], [3.9714, 1.39, 0.1986]], "atoms_A": [["Rh", 5.606, 2.452, 16.164], ["Al", 3.123, 3.147, 16.264]]}}, "run_times": ["r²SCAN relaxation of the bulk, in our DFT code (2 atoms): 7 s on 16 vCPUs (AMD EPYC).", "search for the boundary's low forms, on the learned potentials NEP89, PET-MAD-XS and PET-MAD, 5 runs: 7,577 to 7,591 s each on 32 vCPUs (AMD EPYC, Intel Xeon).", "anneals by molecular dynamics, and relaxations with a learned potential, and not DFT, 3 runs (316 to 332 atoms): 653 to 740 s each on one shared H100.", "r²SCAN relaxation of a form of the boundary, in our DFT code, 15 runs (294 to 332 atoms): 12 to 24 s each on one H200.", "r²SCAN single points of the grains' perfect crystals, in our DFT code, 2 runs (2 atoms): 9 to 11 s each on one H200.", "r²SCAN relaxation of a form of the boundary, in our DFT code, 3 runs (316 to 320 atoms): 14 to 22 s each on one H100.", "r²SCAN single point of the bicrystal, in our DFT code, 2 runs (318 to 332 atoms): 99 to 100 s each on one H200.", "PBEsol relaxation of the bulk, in our DFT code (2 atoms): 8 s on one H200.", "PBEsol single point of the bicrystal, in our DFT code (318 atoms): 61 s on one H200.", "PBEsol single points of the grains' perfect crystals, in our DFT code (2 atoms): 16 s on one H200.", "RPBE relaxation of the bulk, in our DFT code (2 atoms): 7 s on one H200.", "RPBE single point of the bicrystal, in our DFT code (318 atoms): 66 s on one H100.", "RPBE single points of the grains' perfect crystals, in our DFT code (2 atoms): 16 s on one H200.", "r²SCAN transmission in our DFT code (462 atoms): 355 s on one H100.", "PBEsol transmission in our DFT code (462 atoms): 287 s on one H200.", "LAK transmission in our DFT code (462 atoms): 386 s on one H200.", "r²SCAN transmission in our DFT code (469 atoms): 328 s on one H200."]}